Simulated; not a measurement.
{"film": "RuSi", "face": "CsCl-type RuSi(110)", "precursor": "RuO4", "co_reactants": ["SiH4"], "about": "A calculated cycle of thermal atomic layer deposition (ALD), in growth on one face of the film itself, so it says nothing of nucleation on another material. Its values are calculated, and use a measurement only where they say so. The precursor and the process may never have been tried, and volatility wasn't calculated. * marks an adsorbed species, (g) a gas and (s) a solid. Formulas show which atoms are joined, and no multiple bonds.", "caveat": "In rev-vdW-DF2's tests of this slab with Cl, CO and an adatom, a finer k-mesh than the energies' moved an energy of adsorption by up to 0.03 eV (1.5%), a wider cell (where the site was the same) by 0.02 eV (1.1%), and more held layers by 0.04 eV (2.2%), where the percentages are of those energies' mean size. The film is taken to be this form of the crystal, though it may grow in another, or be amorphous.", "conditions": "RuO4 at 10 Pa for 2 s, then SiH4 at 100 Pa for 10 s, each followed by 5 s in vacuum.", "method": {"slab": "The slab was cut from the crystal at rev-vdW-DF2's lattice (a = 2.931 Å), and is 6.3 Å thick, with its lowest 50% of atoms held and Ru and Si outermost. In rev-vdW-DF2 it had the lowest surface energy of 8 endings of 5 low-index faces that aren't polar, each in its smallest cell, at chemical potentials midway between those of the film's equilibria with its two neighbouring solids.", "dft": "Plane-wave PAW DFT in our DFT code. Each adsorbed fragment and each step was calculated alone on a slab about 11 to 14 Å wide. Learned potentials proposed poses and paths, and rev-vdW-DF2 gave the structures and the adsorbates' harmonic vibrations. r²SCAN+rVV10, optB88-vdW and RPBE are single points on those. optB88-vdW is close kin to rev-vdW-DF2, so their agreement shows little. RPBE has no dispersion, and can leave a molecule unbound on those structures, which acts as a false barrier to its landing, so its kinetics means little for bulky precursors.", "network": "The steps were listed by rule: the loss of each ligand, the scissions of small fragments, chosen transfers of H and of ligands, and the ways to volatile products. A step outside that list may be faster. A metal complex or silane that any of our cycles doses is taken only in the pose in which it lands, even where a step makes it on the face. Some have a form that is lower by 0.2 to about 2 eV, so such a step can be far too slow.", "rates": "Harmonic transition-state theory, on the adsorbates' own modes less a saddle's lowest, with those under 50 cm⁻¹ raised to that, and ideal gases with their full entropy. There's no tunnelling, and equivalent paths count once. Diffusion and a molecule's landing in its adsorbed state are assumed to have no barrier. An atom joins or leaves a solid, with no barrier, as a bare adatom. On a flat face a lone one usually lies well above the solid, so the last ligand may leave more easily at a real step or island. A metal atom can also do so with one of the face's O, as at a kink, and in a further run with one halogen. Either can give etching, which may or may not be real. Where DFT's layers of a compound film's own elements, or of Al or Zn, gather into islands, atoms also pass straight between those and the solids, which can speed etching as well as growth, though a step's values are a lone adatom's. Other atoms first have to leave theirs.", "simulation": "Our own mean-field rate equations, with 15 sites a nm² and nothing fitted to measurements, ran from the clean face for up to 100 cycles. Residues can go on building up for thousands, so even a growth that isn't marked as still changing may later fall, or stop. By-products never return, one with a metal, Si or B but no C or H leaves no faster than its vapour pressure in that functional allows (where it isn't also a reactant, and the calculated solids and 100 Pa of O2 can make it up; RPBE's is often many powers of ten above the others', and can give false etching), and the face keeps its structure. In a cycle, residues stay on top and block the face, and a solid that their chemical potentials favour is only noted. The precursor was also run by itself, on the steps that all its cycles on this face share, and once more with its metal's carbides, nitrides, oxides and phosphides free to grow and one atomic layer of the film within reach. Any carbon of its own can also become graphite, with no barrier, in a third such run, and in no other. In those three its own O, and its N except on a nitride, are crowded as its other fragments are. No other solid has a surface of its own, so the model can miss the growth of an oxide that ends a real window. The cycles ended sooner only where they repeated exactly, or were very slow to integrate. Any others are marked as still changing if their deposit varied by over 5% plus 0.005 atoms a nm² in the last 30, unless they swing. A swing's mean can depend on the time steps. The metal and each calculated compound of the film's two elements can grow, with no barrier to nucleation or to mixing, though a bare metal atom reaches a compound only through its pure solid, and one atomic layer of the earlier film can react in each cycle, or in the whole of a reactant's run by itself. Many windows rest on that depth. Si or B that nothing takes up stays adsorbed, so its dose limits itself by assumption. Bare foreign adatoms that are under 1e-20 a site name no solid, unless the face also holds islands of them, or bare carbon chains.", "crowding": "A fragment's binding weakens as in DFT's layers of it, or of one with the same two or more atoms other than H, and steeply beyond the densest, which a small cell can make too sharp for a large ligand. Any other, and NH3, is raised by the layer's spreading pressure times its van der Waals footprint, and if it's volatile by at most its binding. Any attraction in DFT's layers is left out, unless single atoms gather into islands. A gas with a calculated vapour pressure counts as volatile above 1e-4 Pa, a sharp switch that can itself start or stop the growth. Only this cycle's own layers lend their curves, so another cycle on this face may crowd the same fragment differently. A molecule that may lie on top of the layer takes almost no room, so one that evaporates slowly can pile up past a layer. A metal complex's saddle is raised as its reactants are, and any other by the mean of its two sides. There are no hydrogen bonds between unlike species, so NH3 and H2O are hindered too much. In 5678 of our rev-vdW-DF2 calculations of a fragment or a saddle in a layer of another, made after this rule was chosen, the mean rise was 0.52 eV, and 0.80 eV by this rule, whose mean error was 0.50 eV (77% of the rises' mean size). 40% of those layers were of O, CO, Cl or F, and 75% on pure metals. A full layer can jam, since a step's products need their whole size in it, which can give a false lack of growth. Growth can be very sensitive to those sizes: making one residue 7% smaller cut one cycle's a hundredfold, and giving fragments that differ only in H their own sizes, in place of one, moved some onsets by over 200 K, in several functionals alike. The model also assumes that H crowds only H, that bare metal atoms crowd only each other, that a co-reactant's own O, N, halogen, Si, B, Al or Zn species crowd only each other (but for O beside a halide or oxide precursor), and that all the rest crowd each other. In DFT's layers those groups do crowd each other. The assumption stands in for a real layer's defects and for reactions on top of it, so the groups' amounts can add up to more than a real face holds. One further run has a single group."}, "checks_against_measurements": ["This model missed our pass mark against published processes (70% of each outcome right, and temperatures within 50 K, better than guessing their median and 75% in order). So did an earlier version, whose cases guided its changes. It ran at its own doses, on flat faces, and is fitted to no case, but wasn't built blind to any. Growth counted, self-limited or not, at any temperature that the paper tried, unless one foreign solid stayed favoured. The figures are rev-vdW-DF2's. Its new cases are too few for a pass. Of 6 processes that grew the metal, it grew it in 3, but all of those are just old cases with one more dose. In 6 that grew an oxide or a nitride, it grew no metal, but nothing else either. For 7 precursors, its temperatures of decomposition were a mean 219 K from the published ones (42% of the absolute temperature; +162 K with its sign), or 120 K (23%; +40 K) if their carbon can become graphite, against 85 K for guessing their median. Many of the published ones are only upper bounds, and one is disputed. On the old cases, which are no test of the changes, it grew the metal in 19 of the 24 that did (RPBE in 4, and rev-vdW-DF2 in 2 if every adsorbate crowds every other), and wrongly in 3 of the 11 that didn't. It was off by 78 K (16%; +58 K) in 18 lowest reported temperatures of growth, against 47 K for guessing, and by 267 K (50%; +255 K) in 8 of decomposition, or 126 K (24%; +37 K) with graphite, against 86 K. Temperatures outside 50 to 650 °C count as those ends, and without graphite 9 of the 15 precursors didn't decompose below 650 °C. Most of the processes that grew the metal burn the ligands of Ru, Rh or Ir, and none confirms the model's growth from a chloride, or of a silicide or an aluminide.", "Against the tabulated enthalpies of 26 whole reactions of 12 precursors (halides, carbonyls and RuO₄), for each molecule of precursor, the mean absolute error was 1.57 eV (47% of the mean size) in rev-vdW-DF2, 1.59 (47%) in r²SCAN+rVV10, 1.94 (57%) in optB88-vdW and 1.76 (52%) in RPBE. Every one was too far uphill in every method, so the methods' spread doesn't show this error. VASP repeated three of them in all but RPBE, and was a further 0.05 to 0.36 eV uphill (2% to 13% of the error). In rev-vdW-DF2, 93 differences between them of over 0.3 eV (5.1 on average) were 15% off, and 95% had the right sign. So rev-vdW-DF2 missed our pass mark (0.5 eV and 15%). For 3 that burn two precursors' ligands, the mean absolute error was 5.53 eV (8.9% of the mean size) in rev-vdW-DF2, 4.46 (7.1%) in r²SCAN+rVV10, 5.67 (9.1%) in optB88-vdW and 4.88 (7.8%) in RPBE. So rev-vdW-DF2 missed our pass mark (the same).", "Against 15 barriers of small molecules on Ru, Rh, Ir and NiAl, derived from measurements (three are those of functionals that match molecular beams, one of them RPBE), the mean absolute error was 0.41 eV (46% of the mean size) in rev-vdW-DF2, 0.50 (55%) in r²SCAN+rVV10, 0.35 (39%) in optB88-vdW and 0.16 (18%) in RPBE. On average rev-vdW-DF2 put the 7 from the gas 0.56 eV (77%) too low, the 5 splittings on the surface 0.29 eV (31%) too low and the 3 recombinations 0.28 eV (22%) too high. In rev-vdW-DF2, 29 differences between them of over 0.2 eV (0.87 on average) were 58% off, and 86% had the right sign. So rev-vdW-DF2 missed our pass mark (0.2 eV and 25%, with differences under 50% off and 85% right in sign). RPBE met it. Trends between faces are barely tested. No measured case had a halogen, a precursor or a large ligand, or was on Mo or a silicide.", "Against 9 binding energies of H, O and small molecules on Ru, Rh and Ir, derived from measurements, the mean absolute error was 0.33 eV (29% of the mean size) in rev-vdW-DF2, 0.49 (43%) in r²SCAN+rVV10, 0.33 (29%) in optB88-vdW and 0.29 (25%) in RPBE. In rev-vdW-DF2, all of them were too strong. RPBE's error is mostly that of NH₃ and two alkanes, which it binds too weakly or not at all. In rev-vdW-DF2, 7 differences between them of over 0.2 eV (0.61 on average) were 25% off, and 100% had the right sign. So rev-vdW-DF2 missed our pass mark (0.2 eV and 25%, with differences under 50% off and 85% right in sign). Trends between faces are barely tested. No measured case had a halogen, a precursor or a large ligand, or was on Mo or a compound."], "this_network": {"fragments": 24, "steps": {"with a saddle": 24, "with no saddle on their lowest proposed path": 2, "left out for want of a value": 4}, "layers": 7, "species_left_out_for_want_of_a_value": ["RuO3*"], "left_out": ["RuO3(OH)* → RuO3* + OH*", "RuO3(OH)* + H* → RuO3* + H2O*", "RuO3* → RuO2* + O*", "RuO4* → RuO3* + O*"]}, "how_steps_are_given": "Each functional's list is the reaction energy and the barrier (electronic, in eV), and log10 of the rate constant per second at 200, 300 and 400 °C. All are for the bare face, and count from reactants that lie apart, so crowding changes them. A rate is the constant times each reactant's coverage, and a landing's is for one site at its dose's pressure. The bonds and the prefactor are rev-vdW-DF2's, and the prefactor goes with the electronic barrier at 300 °C. The lists of fastest steps rank only scissions, chosen transfers and desorption, and not additions or most other reverse steps, which may be faster.", "cycle": {"no_result": "The steps that have a value don't close into a cycle that gives only the film and gases."}, "competing_reactions": {"fastest_steps_of_each_reactant_and_ligand": {"RuO4*": [{"step": "RuO4* → RuO4(g)", "rev-vdW-DF2": [4.74, 4.74, -32.5, -23.8, -17.7], "r²SCAN+rVV10": [5.44, 5.44, -39.9, -29.9, -22.9], "optB88-vdW": [5.25, 5.25, -37.9, -28.3, -21.6], "RPBE": [3.15, 3.15, -15.5, -9.8, -5.8], "log10_prefactor": 17.9}], "SiH4*": [{"step": "SiH4* → SiH3* + H*, with no saddle by assumption", "note": "Many starts of SiH4* fell apart as they relaxed on the learned potential PET-MAD, so the simulation lets it split and rejoin with no saddle, beside any path that has one. DFT didn't test that.", "reaction_energy_eV": {"rev-vdW-DF2": 0.0, "r²SCAN+rVV10": 0.05, "optB88-vdW": -0.03, "RPBE": 0.03}}, {"step": "SiH4* → SiH3* + H*", "rev-vdW-DF2": [0.0, 0.35, 10.1, 10.7, 11.2], "r²SCAN+rVV10": [0.05, 0.44, 9.2, 9.9, 10.5], "optB88-vdW": [-0.03, 0.36, 10.1, 10.7, 11.2], "RPBE": [0.03, 0.41, 9.6, 10.3, 10.8], "bonds_at_the_saddle": "Si–H 3.26 Å", "log10_prefactor": 13.9}, {"step": "SiH4* → SiH4(g)", "rev-vdW-DF2": [1.57, 1.57, -0.4, 2.4, 4.4], "r²SCAN+rVV10": [1.78, 1.78, -2.7, 0.5, 2.8], "optB88-vdW": [1.37, 1.37, 1.7, 4.2, 5.9], "RPBE": [0.94, 0.94, 6.3, 7.9, 9.1], "log10_prefactor": 16.2}]}, "by_thermodynamics": {"about": "Each reactant's most favourable overall reaction by itself or with the film, whatever its rate, among the calculated solids and this network's gases, by rev-vdW-DF2's free energy at 300 °C.", "RuO4": {"reaction": "2 RuSi(s) + RuO4(g) → 2 SiO2(s) + 3 Ru(s)", "electronic energy, and free energy at 200, 300 and 400 °C with each gas at 1 bar, in eV": {"rev-vdW-DF2": [-11.73, -10.51, -10.29, -10.06], "r²SCAN+rVV10": [-12.92, -11.7, -11.47, -11.25], "optB88-vdW": [-12.42, -11.2, -10.97, -10.75], "RPBE": [-9.77, -8.55, -8.32, -8.1]}, "agreement": "The functionals agree on the sign at 300 °C, where they differ by up to 3.15 eV, or 31% of its mean size."}, "SiH4": {"reaction": "2 RuSi(s) + SiH4(g) → Ru2Si3(s) + 2 H2(g)", "electronic energy, and free energy at 200, 300 and 400 °C with each gas at 1 bar, in eV": {"rev-vdW-DF2": [-0.82, -1.31, -1.4, -1.49], "r²SCAN+rVV10": [-0.67, -1.16, -1.25, -1.34], "optB88-vdW": [-0.82, -1.3, -1.39, -1.49], "RPBE": [-0.56, -1.05, -1.14, -1.23]}, "agreement": "The functionals agree on the sign at 300 °C, where they differ by up to 0.26 eV, or 20% of its mean size."}}, "decomposition_in_the_gas": {"method": "Single points in Gaussian bases in our DFT code, on PBE0-D3(BJ) structures, for the single steps that a search with the learned potential OrbMol-v2 found likeliest. Saddles have transition-state theory's rates, and bonds that break without one a ceiling, from rejoining at every collision. The rates are for 10 Pa of the vapour in 100 Pa of N2, and are forward ones alone, so less is lost where the products rejoin. Surfaces, chains and routes of several steps aren't counted, and can be far faster. Against 5 measured rates of silanes' and aluminium alkyls' eliminations at high pressure, the rates were off by a mean factor of 18.1 in ωB97M-V, 19.8 in PBE0-D3(BJ) and 86.0 in r²SCAN-D4. As free-energy barriers, in ωB97M-V, 8 differences between them of over 0.2 eV (0.68 on average) were 29% off, and 100% had the right sign. So ωB97M-V missed our pass mark (tenfold, with differences under 50% off and 85% right in sign). No transition metal's rate was checked, nor the slowing at low pressure. These rates aren't in the simulation.", "RuO4": {"fastest_at_400_°C": "RuO4 → RuO3 + O", "doubts": ["Some of these results are doubtful; see the notes after them."], "log10 of a ceiling on the calculated channels' forward rate per second at 200, 300 and 400 °C": {"ωB97M-V": [-20.2, -14.3, -10.3], "PBE0-D3(BJ)": [-25.2, -18.4, -13.7], "r²SCAN-D4": [-33.4, -25.1, -19.3], "ωB97M(2)": [-27.5, -20.3, -15.3], "CCSD(T)": [-25.0, -18.2, -13.6]}, "notes_on_the_results": {"doubts": ["The total lacks RuO4 → RuO2 + O2, which has no rate but may be faster."]}}, "SiH4": {"fastest_at_400_°C": "SiH4 → SiH2 + H2", "doubts": ["This molecule is one of the check's. At 837 °C and high pressure, ωB97M-V's rate for single molecules is 7.4 times too slow."], "log10 of the calculated channels' forward rate per second at 200, 300 and 400 °C": {"ωB97M-V": [-13.9, -9.4, -6.3], "PBE0-D3(BJ)": [-14.8, -10.2, -6.9], "r²SCAN-D4": [-15.2, -10.5, -7.2], "ωB97M(2)": [-14.9, -10.2, -7.0], "CCSD(T)": [-14.4, -9.8, -6.7]}}}}, "simulated_growth": {"no_result": "Whether it grows is unknown, since a step or a species that a cycle may need has no value."}}